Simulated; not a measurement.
{"property": "core-level binding energies and their shifts (XPS)", "surface": "bare Cu(111)", "species": "RuCpEt(CO)2 (dicarbonyl(cyclopentadienyl)(ethyl)ruthenium), adsorbed whole. 2 of its C are each bonded to 1 Cu of the surface; its Ru is bonded to 1 Cu of the surface.", "structure_from": "r²SCAN+rVV10 in our DFT code relaxed it, after a search with a learned potential. It's the lowest structure found in which the adsorbate stays whole, and its reactions, which may lead lower, weren't searched for. In that functional it lies at -0.87 eV from the clean slab and the free adsorbate.", "series": ["Core levels after adsorption of compounds of Ru on bare Cu(111), changing the ligands", "Core levels after adsorption of RuCpEt(CO)2 on the close-packed faces of bare metals, changing the metal", "Core levels after adsorption of RuCpEt(CO)2 on the metals, nitrides and oxides that meet in selective deposition, changing the surface"], "slab": "The slab was cut from the bulk crystal, with 4 atomic layers. The lowest 2 are held at the bulk's places. Here its cell has 64 Cu, Ru, 9 C, 10 H and 2 O in all, on 0.88 nm², which makes 1.14 of the added species per nm².", "definition": "A binding energy is the energy that takes one electron out of that atom's core shell, with the other electrons relaxed and the nuclei held, as in the main line of an X-ray photoelectron spectrum (XPS). It counts from the Fermi level. For a shift from a gas, the clean face's work function is added. A shift is this line less the other, so that a positive one is a higher binding energy. Its initial-state part is the change in the depth of the shell's Kohn–Sham level without a hole, and its final-state part is the rest, which is negative where the hole is better screened. Satellites, multiplets and vibrations are left out.", "method": "Plane-wave PAW DFT in VASP 6.6.1, in r²SCAN, RPBE and PBEsol, all on that one structure, with a cutoff of 450 eV, real-space projectors, Gaussian smearing of 0.15 eV, a shifted 4×4 mesh, and the Coulomb kernel cut off across the vacuum. The PAW files are Cu, Ru, C, H and O. Each energy is the difference of two self-consistent total energies, with and without the hole (ΔSCF). The hole is spherical and has no spin, and the rest of the core is frozen. The runs have no spin. The electron goes to the Fermi level. Our own classical correction, for a charge and its mirror image with the calculated dipole, takes out the repulsion of the hole's periodic images. Charges are Bader's, from critic2, and count the hole's own. They're only a rough guide to a shift, since a hole makes its atom's basin swell, and the border between two atoms of one element moves easily. So a species' gain of Bader electrons overstates what the hole draws from the slab, most of all where its atom is bonded to the surface. A bond here is a distance within about 0.4 Å of the sum of two covalent radii.", "scale": "The calculation gives only differences, so each functional is made to match one measured line of each element, which no shift depends on: Ru 3d5/2 at 280 eV from the Fermi level in ruthenium (as given by the X-Ray Data Booklet); C 1s at 290.84 eV in CH4 gas (as given by Wang and Chong, 2025); O 1s at 539.9 eV in H2O gas (as given by Ozaki et al., 2016); Cu 2p3/2 at 932.7 eV from the Fermi level in copper (as given by the X-Ray Data Booklet).", "known_errors": "Our lab check was on faces of metals, clean and with atoms or small molecules. r²SCAN missed 19 measured shifts of the substrate's own top atoms by 0.07 eV on average, or 20% of their mean size (RPBE by 0.06 eV and PBEsol by 0.06 eV), and by 0.1 at most, and had the right sign in 15 of the 15 of 0.2 eV or more. It missed 34 binding energies by 0.20 eV on average, or 0.05% (RPBE by 0.26 eV and PBEsol by 0.27 eV), and by 0.7 at most. In a change of those from one species or surface to another it missed by 0.29 eV, or 23% of the changes' mean size. That met our own marks. It had no case like this one, with such a species on this sort of substrate, so these values' errors may be larger. A transition metal's own line in a compound is less sure: r²SCAN missed 6 measured shifts of Ti, Cr, Fe and Co between gases by 0.45 eV on average, or 18% (HSE06 by 0.30 eV). The scale of Ru is set in a metallic crystal, and carries over to other materials less well. On such scales r²SCAN's binding energies of gases were off from measurements by -0.1 to +0.1 eV for Sn, -1.2 to -0.3 eV for Ti, -1.1 to -0.3 eV for Cr, +0.3 to +0.4 eV for Fe and +0.2 to +0.9 eV for Co (at most 0.3%), and no other element was tested. A distance between such a line and another element's has that error too, and shifts between like compounds should be surer. On the molecules by which we chose the PAW files, r²SCAN's shifts differed on average from those of all-electron PySCF, whose whole core relaxes, by 0.34 eV for Ru (5%; 3 molecules; 0.07 eV in the final-state part alone), 0.05 eV for C (1%; 10 molecules; 0.03 eV in the final-state part alone), 0.03 eV for O (2%; 8 molecules; 0.05 eV in the final-state part alone) and 0.09 eV for Cu (16%; 3 molecules; 0.10 eV in the final-state part alone). In tests on Al, Cu or Ru, a line moved by 0.02 eV on average and 0.07 at most with the holes twice as far apart, at the same coverage (6 holes, in PBEsol); by 0.01 eV on average and 0.02 at most with a finer k-mesh (6 holes, in PBEsol); by 0.04 eV on average and 0.14 at most with a cutoff of 600 eV and exact projectors (6 holes, in r²SCAN). At the top of a tall species the holes' distance moved one by 0.11 eV. No thicker slab of a metal was tested. No shift of a surface species from a free molecule was checked against measurements, and such a one also has the error of the face's vacuum level. The lines are for this coverage, and include the field of the species in the other cells. In three PBEsol tests outside metals, a quarter of the coverage moved a line by 0.14 to 0.37 eV, or 14 to 27% of the species' change to the vacuum level. A line also depends on its structure: bonds 0.02 Å shorter moved one molecule's Hf 4f by 0.22 eV.", "substrate": {"about": "Its own lines are of a hole in a supercell of 64 atoms of the bulk crystal, at the slab's calculated lattice. The scales' crystals have lattices of their own, so even a pure metal's line can differ a little from the one that sets its scale.", "binding_energy_eV": {"Cu 2p3/2": {"r²SCAN": 932.8, "RPBE": 932.81, "PBEsol": 932.81}}, "clean_face's_work_function_eV": {"r²SCAN": 4.85, "RPBE": 4.61, "PBEsol": 4.92}, "work_function_with_the_species_in_r²SCAN_eV": 3.55}, "lines": [{"line": "Ru 3d5/2", "atom": "Ru1", "which_is": "Ru in RuCpEt(CO)2, bonded to 8 C, and to Cu of the surface", "atoms_like_it_with_itself": 1, "bond_lengths_ang": {"C": "1.97 to 2.38", "surface Cu": [3.01]}, "height_over_the_clean_face's_outermost_heavy_atom_ang": 2.6, "binding_energy_eV": {"r²SCAN": 280.74, "RPBE": 280.68, "PBEsol": 280.63}, "shifts": [{"from": "free RuCpEt(CO)2's Ru bonded to 8 C", "eV": {"r²SCAN": -1.69, "RPBE": -1.78, "PBEsol": -1.53}, "initial-state_part_in_r²SCAN_eV": 1.12, "final-state_part_in_r²SCAN_eV": -2.81}], "in_r²SCAN": {"bader_charge_without_and_with_the_hole_e": [0.65, 0.3], "species'_gain_of_bader_electrons_with_the_hole": 1.0, "correction_for_the_hole's_images_already_included_eV": 0.0}}, {"line": "C 1s", "atom": "C2", "which_is": "C in RuCpEt(CO)2, bonded to O and Ru, and to Cu of the surface", "atoms_like_it_with_itself": 2, "bond_lengths_ang": {"O": [1.18], "Ru": [1.97], "surface Cu": [2.0]}, "height_over_the_clean_face's_outermost_heavy_atom_ang": 2.1, "binding_energy_eV": {"r²SCAN": 285.94, "RPBE": 285.83, "PBEsol": 286.06}, "shifts": [{"from": "free RuCpEt(CO)2's C bonded to O and Ru", "eV": {"r²SCAN": -1.9, "RPBE": -1.95, "PBEsol": -1.7}, "initial-state_part_in_r²SCAN_eV": 1.21, "final-state_part_in_r²SCAN_eV": -3.11}], "in_r²SCAN": {"bader_charge_without_and_with_the_hole_e": [0.81, 0.1], "species'_gain_of_bader_electrons_with_the_hole": 1.06, "correction_for_the_hole's_images_already_included_eV": 0.0}}, {"line": "O 1s", "atom": "O3", "which_is": "O in RuCpEt(CO)2, bonded to C", "atoms_like_it_with_itself": 2, "bond_lengths_ang": {"C": [1.18]}, "height_over_the_clean_face's_outermost_heavy_atom_ang": 2.6, "binding_energy_eV": {"r²SCAN": 531.71, "RPBE": 531.65, "PBEsol": 531.75}, "shifts": [{"from": "free RuCpEt(CO)2's O bonded to C", "eV": {"r²SCAN": -2.23, "RPBE": -2.36, "PBEsol": -2.14}, "initial-state_part_in_r²SCAN_eV": 0.68, "final-state_part_in_r²SCAN_eV": -2.91}], "in_r²SCAN": {"bader_charge_without_and_with_the_hole_e": [-1.16, -0.76], "species'_gain_of_bader_electrons_with_the_hole": 0.89, "correction_for_the_hole's_images_already_included_eV": 0.0}}, {"line": "C 1s", "atom": "C4", "which_is": "C in RuCpEt(CO)2, bonded to H, 2 C and Ru", "atoms_like_it_with_itself": 5, "bond_lengths_ang": {"H": [1.08], "C": [1.42, 1.44], "Ru": [2.19]}, "height_over_the_clean_face's_outermost_heavy_atom_ang": 4.5, "doubt": "The hole draws much of an electron from the slab, although it lies over 4 Å above the surface. That state may be weak in a spectrum, whose main line would then lie higher.", "binding_energy_eV": {"r²SCAN": 285.27, "RPBE": 285.24, "PBEsol": 285.31}, "shifts": [{"from": "free RuCpEt(CO)2's C bonded to H, 2 C and Ru", "eV": {"r²SCAN": -0.63, "RPBE": -0.8, "PBEsol": -0.63}, "initial-state_part_in_r²SCAN_eV": 1.28, "final-state_part_in_r²SCAN_eV": -1.91}], "in_r²SCAN": {"bader_charge_without_and_with_the_hole_e": [-0.12, -1.2], "species'_gain_of_bader_electrons_with_the_hole": 0.81, "range_of_the_like_atoms'_initial-state_shifts_from_this_one_eV": [-0.09, 0.01], "correction_for_the_hole's_images_already_included_eV": -0.06}}, {"line": "C 1s", "atom": "C5", "which_is": "C in RuCpEt(CO)2, bonded to 2 H, C and Ru", "atoms_like_it_with_itself": 1, "bond_lengths_ang": {"H": [1.09, 1.09], "C": [1.51], "Ru": [2.2]}, "height_over_the_clean_face's_outermost_heavy_atom_ang": 3.8, "binding_energy_eV": {"r²SCAN": 284.08, "RPBE": 284.13, "PBEsol": 284.2}, "shifts": [{"from": "free RuCpEt(CO)2's C bonded to 2 H, C and Ru", "eV": {"r²SCAN": -0.5, "RPBE": -0.66, "PBEsol": -0.48}, "initial-state_part_in_r²SCAN_eV": 1.38, "final-state_part_in_r²SCAN_eV": -1.88}], "in_r²SCAN": {"bader_charge_without_and_with_the_hole_e": [-0.1, -1.03], "species'_gain_of_bader_electrons_with_the_hole": 0.76, "correction_for_the_hole's_images_already_included_eV": -0.06}}, {"line": "C 1s", "atom": "C6", "which_is": "C in RuCpEt(CO)2, bonded to 3 H and C", "atoms_like_it_with_itself": 1, "bond_lengths_ang": {"H": [1.1, 1.1, 1.1], "C": [1.51]}, "height_over_the_clean_face's_outermost_heavy_atom_ang": 3.1, "binding_energy_eV": {"r²SCAN": 284.35, "RPBE": 284.36, "PBEsol": 284.29}, "shifts": [{"from": "free RuCpEt(CO)2's C bonded to 3 H and C", "eV": {"r²SCAN": -0.93, "RPBE": -1.1, "PBEsol": -0.95}, "initial-state_part_in_r²SCAN_eV": 1.13, "final-state_part_in_r²SCAN_eV": -2.06}], "in_r²SCAN": {"bader_charge_without_and_with_the_hole_e": [0.01, -1.12], "species'_gain_of_bader_electrons_with_the_hole": 0.59, "correction_for_the_hole's_images_already_included_eV": -0.04}}, {"line": "Cu 2p3/2", "atom": "Cu7", "which_is": "surface Cu bonded to 9 Cu, and to C of the species", "atoms_like_it_with_itself": 2, "bond_lengths_ang": {"Cu": "2.53 to 2.60", "species C": [2.0]}, "height_over_the_clean_face's_outermost_heavy_atom_ang": 0.2, "binding_energy_eV": {"r²SCAN": 933.25, "RPBE": 933.23, "PBEsol": 933.24}, "shifts": [{"from": "the substrate's own line", "eV": {"r²SCAN": 0.45, "RPBE": 0.42, "PBEsol": 0.42}, "initial-state_part_in_r²SCAN_eV": 0.62, "final-state_part_in_r²SCAN_eV": -0.17}], "in_r²SCAN": {"bader_charge_without_and_with_the_hole_e": [0.07, 0.54], "correction_for_the_hole's_images_already_included_eV": 0.0}}, {"line": "Cu 2p3/2", "atom": "Cu8", "which_is": "surface Cu bonded to 9 Cu, and to Ru of the species", "atoms_like_it_with_itself": 1, "bond_lengths_ang": {"Cu": "2.50 to 2.53", "species Ru": [3.01]}, "height_over_the_clean_face's_outermost_heavy_atom_ang": 0.0, "binding_energy_eV": {"r²SCAN": 932.65, "RPBE": 932.64, "PBEsol": 932.64}, "shifts": [{"from": "the substrate's own line", "eV": {"r²SCAN": -0.15, "RPBE": -0.17, "PBEsol": -0.18}, "initial-state_part_in_r²SCAN_eV": -0.3, "final-state_part_in_r²SCAN_eV": 0.15}], "in_r²SCAN": {"bader_charge_without_and_with_the_hole_e": [0.0, 0.5], "correction_for_the_hole's_images_already_included_eV": 0.0}}], "agreement_of_the_functionals": {"shifts_whose_sign_they_agree_on": 8, "shifts_whose_sign_they_disagree_on": 0, "their_mean_span": "0.16 eV, or 15% of the shifts' mean size"}, "clean_face's_top_atoms'_binding_energies_in_r²SCAN_eV": ["Cu bonded to 9 Cu, 0.0 Å deep: 932.48", "Cu bonded to 12 Cu, 2.0 Å deep: 932.77"], "structure": {"about": "In Å, with z along the outward normal. The atoms with lines are numbered, and the rest of the species and the slab's nearest atoms follow.", "cell_ang": [[10.07, 0.0, 0.0], [-5.035, 8.721, 0.0], [0.0, 0.0, 22.0]], "atoms": ["Ru1 0.00 0.00 0.00", "C2 -1.59 -1.03 -0.54", "O3 -2.41 -1.72 -0.04", "C4 1.15 0.13 1.86", "C5 -1.61 0.95 1.16", "C6 -2.76 1.62 0.45", "Cu7 0.06 1.44 -2.48", "Cu8 1.32 -0.75 -2.60", "C 2.14 0.07 0.84", "C 2.05 -1.19 0.21", "C 0.99 -1.92 0.81", "C 0.43 -1.11 1.83", "H 2.84 0.86 0.58", "H 2.72 -1.57 -0.56", "H 0.66 -2.90 0.52", "H -0.38 -1.39 2.49", "H 0.98 0.96 2.53", "H -3.47 2.04 1.17", "H -3.32 0.93 -0.18", "H -2.43 2.45 -0.18", "H -1.99 0.14 1.79", "H -1.09 1.67 1.79", "C 0.13 1.90 -0.53", "O 0.34 2.94 -0.04", "Cu -1.21 -0.75 -2.48", "Cu 0.05 -0.02 -4.62", "Cu 2.57 -0.03 -4.67", "Cu 1.32 -2.19 -4.67", "Cu 3.85 -0.74 -2.68", "Cu 2.58 -2.94 -2.69", "Cu 1.32 3.63 -2.66", "Cu 2.59 1.44 -2.66", "Cu 0.06 -2.95 -2.66", "Cu -1.22 3.63 -2.67", "Cu -2.49 1.45 -2.66", "Cu -1.17 2.14 -4.64", "Cu 1.31 2.14 -4.65", "Cu 2.56 5.78 -2.66", "Cu 5.08 1.44 -2.65", "Cu 6.33 -0.74 -2.67", "Cu 1.30 -5.10 -2.65", "Cu 5.08 -2.92 -2.66", "Cu -1.19 -2.18 -4.65", "Cu 3.84 -2.21 -4.69"]}, "run_times": ["the ground state of a slab in VASP, in PBEsol and then RPBE and then r²SCAN (86 atoms): 3,155 s on 16 vCPUs (Intel Xeon).", "a core hole of a slab in VASP, in PBEsol and then RPBE and then r²SCAN, 8 runs (86 atoms): 2,230 to 3,624 s each on 16 vCPUs (AMD EPYC, Intel Xeon)."]}